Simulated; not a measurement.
{"film": "amorphous In–Ga oxide (In:Ga = 1:1)", "defect": "one added H", "method": "Plane-wave PAW DFT in VASP 6.6.1, with the potentials In_d, Ga_d_GW, Zn, O and H, at 450 eV, in a periodic amorphous cell of about 72 metal atoms, made self-consistent at the one k-point (¼, ¼, ¼). Each run begins with a rough one in PBEsol, which in a charged cell gives a BRMIX warning, as it starts from neutral atoms. Every run is a single point at a structure that r²SCAN relaxed in our DFT code, in a cell that a learned potential had quenched. A defect's structure is a minimum from a search about one site. It needn't be the lowest there, nor its charge the stable one. The cell has one defect for about 100 O, and a uniform background cancels any charge. Its O are matched to the perfect film's by the least movement, which also names any vacant site, and a distance from the defect is from the nearest of that site and its H. r²SCAN and LAK are meta-GGAs, and HSE06 is a screened hybrid. A quadrupole coupling, as NMR sees it, is C_Q = eQV_zz/h, where V_zz is the largest principal value in size of the electric field gradient at the nucleus, with the atoms at rest and no spin. η is that tensor's asymmetry, from 0 to 1, and near 1 the sign of C_Q means little. Q is 2.85783 for ²H, −25.58 for ¹⁷O, 772 for ¹¹⁵In, 107 for ⁷¹Ga and 122 for ⁶⁷Zn, in mb (Pyykkö, Mol. Phys. 116, 1328, 2018), the last good to 8%. The cores are frozen, so their polarisation is left out. The atoms described are any H, any hydroxyl's O, the nearest metal to any H on metal and, where electrons are trapped, the nearby metal or pair of metals whose spheres gain most s electrons in r²SCAN. Beside an H, those must also match the metals that hold the electrons in our DFT code. If that leaves no O or no metal, the most changed one is added, which is that within 4 Å whose 1s level the defect moves most, up or down. In, Ga and Zn count as bonded to O within 2.65, 2.35 and 2.5 Å, and to H within 2.45, 2.2 and 2.25, and H to O within 1.3.", "film's_making": "The film is modelled by 8 cubic, periodic and stoichiometric cells of 180 atoms, with no surface and no hydrogen of their own. A learned potential cooled each from a melt, at 10 K/ps from 1,900 to 700 K, at no pressure. r²SCAN relaxed the cells to zero pressure, though a cube keeps a shear stress of about 1 GPa, and aged them: it put a vacancy (neutral, and +2) or a proton at each O, or a hydride beside each metal atom, relaxed, undid that and relaxed again, and kept any form that was over 0.04 eV lower with no O–O or metal–metal bond. A wider search can still find lower ones. A sputtered or ALD film isn't made so, and its structure may differ.", "known_errors": "Against PySCF's r²SCAN with all electrons in 11 small molecules, the gradients at In, Ga and Zn were on average 10 to 12% too small with the usual potentials, and 2 to 4% with semicore ones, which free the next s and p shells. With either they were about 4% too small at O, and 3% too large at H. In four cells of amorphous InGaZnO₄, semicore potentials raised In's by 10%, Ga's by 9% and Zn's by 4%. No value here is corrected for that. In five defects' cells with the usual potentials, a cutoff of 600 eV or four k-points moved an element's in r²SCAN by under 1% on average. No larger cell was tried, and no second code has repeated a film.", "lab_check": "Against seven measured couplings of Zn, Ga and O in crystalline oxides and hydroxides, r²SCAN's median miss was 20%, which misses our bar of 15%, LAK's 20% and HSE06's 18%. r²SCAN's were 20 to 26% too small at three Ga, 43% at the one Zn, and up to 17% too large at three O. With semicore potentials, which we tried afterwards, its median miss was 18%. We found none at In or H, or in a film.", "series": "Quadrupole couplings: added H atoms in amorphous In–Ga oxide (In:Ga = 1:1)", "cell": {"name": "cell 2, site 105", "atoms_with_no_defect": "In36 Ga36 O108", "side_Å": 13.21, "film's_density_g/cm³": 6.02}, "charge": "−1", "hydrogen_is": "a hydroxyl", "atoms_within_4_Å_of_the_defect_or_described_below,_by_their_numbers_in_this_cell,_xyz_in_Å": "H 180: 0.00 0.00 0.00; O 167: -0.73 -0.08 0.64; O 166: 1.93 -0.45 0.64; O 105: 0.44 -0.83 -2.02; Ga 39: -1.99 1.31 0.49; In 13: 0.62 -0.77 2.37; O 178: 1.49 1.87 -1.02; In 1: -1.32 -2.40 0.03; Ga 65: 1.00 0.86 -2.49; Ga 71: 2.69 1.18 0.22; O 90: -0.04 -2.63 1.57; O 96: -1.45 2.78 -0.55; O 163: -2.28 -1.84 -1.68; O 153: -0.72 1.21 -3.08; In 23: -1.43 -0.73 -3.20; O 109: -3.56 0.54 -0.11; In 4: 3.08 -1.87 -0.38; O 131: -2.28 2.19 2.07; O 94: -3.03 -2.11 1.16; In 24: 0.91 2.82 2.51; In 7: 0.51 3.78 -0.77; Ga 52: 1.25 -2.24 -2.98", "about_this_form": ["This form is a minimum in r²SCAN, but not in HSE06. Relaxing it in HSE06 in our DFT code led to another structure, with a move of 0.6 Å. All values here, HSE06's included, are at r²SCAN's structure.", "Its H is bonded as at charge +1, and metals nearby trap the two further electrons. Except in Ga-rich films with no In, such forms nearly always lie over their site's form at +1 in HSE06, even with the Fermi level at the conduction edge.", "The film doesn't go back once this defect is undone, so its changes include a lasting rearrangement."], "nuclei": [{"nucleus": "²H of atom 180", "is": "a hydroxyl's H", "neighbours_(and_how_many_O_each_metal_has)": "nearest O at 0.980 and 2.09 Å; its O has Ga at 1.89 Å (4 O), In at 2.30 Å (6 O), In at 2.46 Å (5 O)", "C_Q_MHz": {"r²SCAN": 0.254, "LAK": 0.254, "HSE06": 0.255}, "η": {"r²SCAN": 0.06, "LAK": 0.06, "HSE06": 0.06}}, {"nucleus": "¹⁷O of atom 167", "is": "a hydroxyl's O", "neighbours_(and_how_many_O_each_metal_has)": "Ga at 1.89 Å (4 O), In at 2.30 Å (6 O), In at 2.46 Å (5 O); H at 0.980 Å", "from_the_defect_Å": 0.98, "in_the_perfect_film": "Ga at 1.85 Å (5 O), In at 2.05 Å (5 O), In at 2.19 Å (6 O)", "moved_from_there_Å": 0.33, "in_the_perfect_film_in_r²SCAN": {"C_Q_MHz": -5.22, "η": 0.52}, "C_Q_MHz": {"r²SCAN": -5.02, "LAK": -5.31, "HSE06": -5.02}, "η": {"r²SCAN": 0.9, "LAK": 0.8, "HSE06": 0.93}}, {"nucleus": "¹¹⁵In of atom 24", "is": "a metal with a share of the trapped electrons", "neighbours": "O at 2.24, 2.30, 2.51 and 2.54 Å; nearest metal Ga at 3.23 Å", "from_the_defect_Å": 3.88, "in_the_perfect_film": "O at 2.09, 2.11, 2.12, 2.18 and 2.31 Å; nearest metal Ga at 3.10 Å", "moved_from_there_Å": 0.84, "s_electrons_gained_in_r²SCAN": 0.3, "in_the_perfect_film_in_r²SCAN": {"C_Q_MHz": -223, "η": 0.14}, "C_Q_MHz": {"r²SCAN": 285, "LAK": 284, "HSE06": 293}, "η": {"r²SCAN": 0.85, "LAK": 0.93, "HSE06": 0.87}}], "other_atoms_within_4_Å": {"columns": "the atom (and its neighbours), its distance from the defect in Å, C_Q in MHz in the perfect film in r²SCAN, the same here in r²SCAN, LAK and HSE06, and η here in r²SCAN", "rows": ["O 166 (In2Ga, was InGa2) 2.09 4.17 5.61 5.27 5.84 0.30", "O 105 (InGa2, was In2Ga2) 2.22 -3.11 -2.35 -2.21 -2.43 0.72", "Ga 39 (4 O, was 5 O) 2.43 15.2 -10.5 -10.5 -10.9 0.81", "In 13 (6 O, was 5 O) 2.57 -255 -104 -102 -111 0.67", "O 178 (InGa2) 2.60 6.55 6.18 5.79 6.39 0.37", "In 1 (5 O, was 6 O) 2.74 264 -300 -299 -319 0.53", "Ga 65 (4 O) 2.82 10.6 12.1 12.2 12.6 0.73", "Ga 71 (4 O) 2.94 -19.8 16.1 16.1 16.5 0.63", "O 90 (In2Ga) 3.06 4.44 5.07 4.68 5.30 0.31", "O 96 (In3Ga) 3.19 -3.42 -2.98 -2.82 -3.09 0.53", "O 163 (In4, was In3Ga) 3.38 -1.79 -2.75 -2.47 -2.92 0.98", "O 153 (In2Ga) 3.38 5.44 5.25 4.74 5.52 0.12", "In 23 (5 O) 3.58 208 240 237 254 0.36", "O 109 (InGa2, was In2Ga2) 3.60 2.36 4.95 4.54 5.23 0.52", "In 4 (4 O, was 6 O) 3.62 -237 -230 -227 -245 0.31", "O 131 (In2Ga, was In3Ga) 3.78 -2.53 -2.81 -2.68 -2.87 0.96", "O 94 (In3) 3.87 5.28 -4.84 -4.43 -5.11 0.96", "In 7 (5 O, was 6 O) 3.89 43 -112 -111 -119 0.33", "Ga 52 (5 O) 3.93 -16.1 -11.3 -11.4 -11.7 0.88"]}, "run_times": ["r²SCAN ground state, with core levels and field gradients, in VASP, 2 runs (180 to 181 atoms): 407 to 670 s each on 16 vCPUs (AMD EPYC).", "LAK ground state, with core levels and field gradients, in VASP (181 atoms): 1,148 s on 16 vCPUs (AMD EPYC).", "HSE06 ground state, with core levels and field gradients, in VASP (181 atoms): 3,208 s on 16 vCPUs (AMD EPYC)."]}